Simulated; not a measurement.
{"formula": "Ce3CdAlS7", "space_group": "P6_3", "property": "magnetic ground state among collinear orders", "method": {"name": "r²SCAN", "program": "dft", "known_error": "On compounds of Ce, Yb and the actinides in our tests, it told rightly whether a magnet has a net moment or is an antiferromagnet in 29 of 41, and gave moments to 30 of 43 that have no magnetic order."}, "notes": ["The moments are spins alone, and a site's is that within a sphere whose radius is about 0.4 of its atom's shortest bond.", "r²SCAN leaves the 4f electron of trivalent Ce at the Fermi level, which can make an insulator a metal. A partly filled 4f shell has several states in r²SCAN, and a calculation can end in one that is up to 0.1 eV per atom above the lowest.", "The moment on Ce is the spin alone, without the orbital moment, which opposes the spin and is usually larger."], "caution": "Some of these results are doubtful; see the notes after them.", "structure": {"cell": {"a": 10.148, "c": 6.204}, "sites": [["Ce", "6c", 0.142, 0.3783, 0], ["Cd", "2a", 0, 0, 0.2911], ["Al", "2b", "1/3", "2/3", 0.421], ["S", "2b", "1/3", "2/3", 0.782], ["S", "6c", 0.0985, 0.2502, 0.556], ["S", "6c", 0.1018, 0.5809, 0.2712]], "relaxed_in": "r²SCAN", "starting_structure": "a calculated one from the Materials Project"}, "values": {"magnetic_order": "ferromagnetic", "kind_of_order_is_decided_in_this_method": false, "net_moment_μB_per_formula_unit": 3.0, "magnetisation_T": 0.13, "site_moments_μB": {"Ce": 0.99}}, "ground_state": {"method": "r²SCAN", "program": "dft", "energy_above_hull_meV_per_atom": 20}, "notes_on_the_results": {"notes": ["By their coarse meshes of k-points, the list's energies can be several meV off.", "The magnetic order is undecided, since the runs disagree on how the lowest states rank. One of them has a net moment of 2.0 μB per formula unit, and the values are for another. The pairs that S bridges at over 140° are Ce–S–Ce at 5.58 Å (142°) and 5.82 Å (155°).", "This is the lowest state found from 18 collinear starts. The list's distances and energies, per Ce, are from rougher runs with fewer k-points, on the structure relaxed from parallel spins. With the full k-points, and relaxed only where that promised a gain, the best other state lies 0.3 meV per Ce higher. The list leaves out further states, from −8.8 up.", "Beside the open 4f shell of trivalent Ce, the gap in r²SCAN usually opens at the 4f levels, and one of this size was typically a third of HSE06's in our tests."]}}